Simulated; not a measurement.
{"formula": "Sr2Sn2AsP", "space_group": "P4mm", "property": "electric field gradients and quadrupole couplings", "method": {"name": "r²SCAN+rVV10", "program": "dft", "known_error": "In our tests on 74 crystals, 83 quadrupole couplings of various elements lay typically 10% from the measured ones, and within 25% four times in five, though small ones can be far off."}, "notes": ["The gradients are for atoms at rest. Vzz is the tensor's principal value of largest size. A coupling is the size of eQVzz/h, for the isotope's tabulated quadrupole moment Q (Stone, IAEA, INDC(NDS)-0833, 2021). A site's number counts its element's sites in the structure's order.", "Spin–orbit coupling is left out, which can move the gradients at and beside Sn. In our tests it moved some heavy elements' by next to nothing, and Bi's in Bi₂Se₃ by over half."], "structure": {"cell": {"a": 4.392, "c": 9.026}, "sites": [["Sr", "1a", 0, 0, 0], ["Sr", "1b", 0.5, 0.5, 0.3376], ["Sn", "1a", 0, 0, 0.6244], ["Sn", "1b", 0.5, 0.5, 0.7243], ["As", "1a", 0, 0, 0.3429], ["P", "1b", 0.5, 0.5, 0.9972]], "relaxed_in": "r²SCAN+rVV10", "starting_structure": "a calculated one from the Open Quantum Materials Database"}, "values": {"sites": {"Sr1": {"Vzz_1e21_V_per_m2": 7.22, "asymmetry": 0.0, "isotope": "87Sr", "quadrupole_coupling_size_MHz": 53.3, "highest_NQR_line_MHz": 8.88}, "Sr2": {"Vzz_1e21_V_per_m2": 7.81, "asymmetry": 0.0, "isotope": "87Sr", "quadrupole_coupling_size_MHz": 57.6, "highest_NQR_line_MHz": 9.59}, "Sn1": {"Vzz_1e21_V_per_m2": -18.0, "asymmetry": 0.0}, "Sn2": {"Vzz_1e21_V_per_m2": -19.7, "asymmetry": 0.0}, "As": {"Vzz_1e21_V_per_m2": 18.6, "asymmetry": 0.0, "Vzz_axis": "along c (towards a neighbouring Sn)", "isotope": "75As", "quadrupole_coupling_size_MHz": 140, "highest_NQR_line_MHz": 70.0}, "P": {"Vzz_1e21_V_per_m2": 7.13, "asymmetry": 0.0}}}, "ground_state": {"method": "r²SCAN+rVV10", "program": "dft", "energy_above_hull_meV_per_atom": 3, "magnetic_order": "none"}, "notes_on_the_results": {"notes": ["By Löwdin's projections, As's p orbital along the axis of Vzz holds 1.09 electrons, and the two across it 1.42 each on average. These counts move charge from anions to cations, so they compare only between sites with like neighbours, and to about 0.03 electron. In our tests such counts followed large changes of a gradient, but not always those of about 10%.", "At Sr1, Sr2, Sn1, Sn2 and P, a coarser mesh of k-points may change the gradient by up to a quarter, or by 0.04 × 10²¹ V/m² where it is small."]}, "run_times": {"this_property": ["r²SCAN+rVV10 single point with electric field gradients (6 atoms, 2,366 k-points): 16 s on 16 vCPUs (AMD EPYC).", "r²SCAN+rVV10 single point with electric field gradients (6 atoms, 1,000 k-points): 30 s on 4 vCPUs (AMD EPYC).", "r²SCAN+rVV10 single point (6 atoms, 512 k-points): 24 s on 4 vCPUs (AMD EPYC).", "Together these used 7.9 vCPU-minutes."]}}